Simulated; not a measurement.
{"formula": "Tl2CrO4", "space_group": "Pnma", "property": "spin–orbit splittings at the band edges", "method": {"name": "r²SCAN with spin–orbit coupling", "program": "dft", "known_error": "In our tests on 11 semiconductors with no atom heavier than tellurium, r²SCAN's split-off energies were typically 5% under the measured ones (in Carrier and Wei, arXiv:cond-mat/0403409), while its gaps are usually too narrow, and its spin splittings have had only one test against measurement (Sakano et al., arXiv:1205.3005)."}, "notes": ["The bands, and so the gap, were made self-consistent with spin–orbit coupling, with no atom moved.", "The crystal has an inversion, which with time reversal keeps every level twofold, so no band's spins are split.", "Coordinates of k are in the reciprocal axes of the conventional cell.", "The remaining notes are on the crystal's structure and ground state.", "In a chromate or an alkali metal's vanadate, the gap in r²SCAN can be too wide, as four were by 15 to 23% in our tests."], "values": {"r²SCAN_gap_without_the_coupling_eV": 2.5, "r²SCAN_gap_with_the_coupling_eV": 2.46, "valence_top_at": "near k = (0, 0.48, 0.02)", "conduction_bottom_at": "near k = (0.5, 0.02, 0.02)", "valence_spin_splitting_meV": 0, "valence_spin_splitting_coefficient_α_eV_Å": 0, "conduction_spin_splitting_meV": 0, "conduction_spin_splitting_coefficient_α_eV_Å": 0}, "structure": {"cell": {"a": 7.933, "b": 5.864, "c": 10.812}, "sites": [["Tl", "4c", 0.0071, 0.25, 0.211], ["Tl", "4c", 0.3226, 0.25, 0.9244], ["Cr", "4c", 0.2846, 0.25, 0.5757], ["O", "4c", 0.2289, 0.25, 0.4283], ["O", "4c", 0.491, 0.25, 0.5861], ["O", "8d", 0.2086, 0.018, 0.6407]], "relaxed_in": "r²SCAN", "starting_structure": "a measured one from the Crystallography Open Database"}, "ground_state": {"method": "r²SCAN", "program": "dft", "energy_above_hull_meV_per_atom": 0, "magnetic_order": "none"}, "notes_on_the_results": {"notes": ["Without the coupling, neither edge is a threefold level that lies clear of the other bands, so no split-off energy is given."]}, "run_times": {"this_property": ["r²SCAN+SOC single point with band energies (28 atoms, 24 k-points, with a search for the band edges over many further k-points): 25 s on 16 vCPUs (AMD EPYC)."]}}